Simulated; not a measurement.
{"formula": "C6H8CdN10S2", "space_group": "P2_1/c", "property": "orbital make-up of the electronic states", "method": {"name": "r²SCAN+rVV10, with Löwdin's projections of the states", "program": "our DFT code", "known_error": "In our tests on 61 crystals, our DFT code and VASP agreed within 0.05 eV on a centre and 1 point on a share nine times in ten, but another choice of orbitals often changes a share by 10 to 60% of itself, and typically moves a centre by 0.1 eV, or by 0.3 for an early metal's d and 0.7 for a metal's p."}, "notes": ["Our DFT code projects the states on free atoms' orbitals, made orthogonal by Löwdin's method, and our own script averages over energy, so counts and shares are approximate.", "A shell's centre is the mean energy of the middle 80% of its filled states, over all its element's atoms, and its marks are the means around their 10% and 90% points. Its count includes its share of the bonds, so a formally empty shell has one too.", "In our tests against measurement (in arXiv:1505.05245 and arXiv:2007.11150), r²SCAN put the d states of Zn and Cd 1.6 to 3.2 eV too high.", "Energies are from the valence-band top, and states are counted down to −12 eV, or −17 for Cd 4d. A shell may have gaps between its marks, so its centre is a mean and needn't be a level. Weight in a distant band can pull a mark far out, and the centre too.", "The shares of the highest filled and the lowest empty state are means over any states that are degenerate with them. Those within 0.3 eV can differ, since a flatter band nearby can outweigh that state.", "The rest of the states lies in shells that aren't named, such as most elements' outer s, or in no orbital, as between the atoms. Most metals' empty p shells aren't projected on, so their neighbours' counts and shares take in part of that weight.", "The remaining notes are on the crystal's structure and ground state.", "The gap in r²SCAN+rVV10 is typically 20 to 30% too narrow, by our tests."], "caution": "Some of these results are doubtful; see the notes after them.", "values": {"filled_shells": {"Cd 4d": {"electrons_per_atom": 10.0, "centre_eV": -6.76, "lower_mark_eV": -7.5, "upper_mark_eV": -5.0}, "C 2p": {"electrons_per_atom": 2.4, "centre_eV": -5.1, "lower_mark_eV": -10.1, "upper_mark_eV": -1.5}, "N 2p": {"electrons_per_atom": 3.6, "centre_eV": -4.44, "lower_mark_eV": -9.7, "upper_mark_eV": -1.0}, "H 1s": {"electrons_per_atom": 0.6, "centre_eV": -7.28, "lower_mark_eV": -10.3, "upper_mark_eV": -4.3}, "S 3p": {"electrons_per_atom": 4.3, "centre_eV": -1.91, "lower_mark_eV": -5.9, "upper_mark_eV": -0.1}}, "shares_within_0.3_eV_of_the_valence_band_top_percent": {"S 3p": 62, "N 2p": 31, "Cd 4d": 2, "C 2p": 1, "the rest": 4}, "shares_within_0.3_eV_of_the_conduction_band_bottom_percent": {"C 2p": 43, "N 2p": 33, "S 3p": 3, "H 1s": 3, "the rest": 18}, "shares_of_the_highest_filled_state_percent": {"S 3p": 65, "N 2p": 30, "Cd 4d": 2, "C 2p": 1, "the rest": 2}, "shares_of_the_lowest_empty_state_percent": {"C 2p": 44, "N 2p": 29, "S 3p": 4, "H 1s": 2, "the rest": 21}}, "structure": {"cell": {"a": 9.78, "b": 5.633, "c": 13.561, "beta": 124.57}, "sites": [["Cd", "2a", 0, 0, 0], ["C", "4e", 0.0687, 0.0034, 0.6451], ["C", "4e", 0.3529, 0.2142, 0.5815], ["C", "4e", 0.481, 0.0093, 0.8789], ["N", "4e", 0.1056, 0.6748, 0.1207], ["N", "4e", 0.2722, 0.0876, 0.0661], ["N", "4e", 0.3723, 0.5996, 0.8637], ["N", "4e", 0.377, 0.6007, 0.5905], ["N", "4e", 0.4914, 0.7322, 0.3843], ["H", "4e", 0.3318, 0.6469, 0.9157], ["H", "4e", 0.3085, 0.0339, 0.5719], ["H", "4e", 0.371, 0.1087, 0.8535], ["H", "4e", 0.2738, -0.1189, 0.2766], ["S", "4e", 0.0245, 0.2512, 0.1843]], "relaxed_in": "r²SCAN+rVV10", "starting_structure": "a measured one from the Crystallography Open Database"}, "ground_state": {"method": "r²SCAN+rVV10", "program": "our DFT code", "energy_above_hull_meV_per_atom": 287, "magnetic_order": "none"}, "notes_on_the_results": {"notes": ["What a shell has below the lowest energy that is counted, as in the 2s bands of N, O and F, is left out, so its count can be short. That limit may run through a band here, so the marks and centres of C 2p and H 1s may depend on it.", "The remaining notes are on the crystal's structure and ground state.", "Its volume ends 7% smaller than in the measured structure from which it began. The calculation leaves out thermal and zero-point expansion."]}, "run_times": {"this_property": ["Our DFT code, r²SCAN+rVV10 single point with density of states (54 atoms, 45 k-points, 300-point k-mesh for the density of states): 96 s on 16 vCPUs (AMD EPYC)."]}}